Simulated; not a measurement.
{"formula": "C16H12Br2N4O2", "space_group": "P-1", "property": "Bader charges", "method": {"name": "r²SCAN+rVV10, with Bader's analysis of the density", "program": "our DFT code", "known_error": "In our tests on over 100 crystals, our DFT code's and VASP's mean charges of an element differed by 0.01 e in the median, and by about 0.3 e at most, in perchlorates, where our DFT code's match a calculation with all the electrons."}, "notes": ["Sites are numbered by element in the order of the structure's list, and are given only where an element's atoms differ by 0.05 e or more.", "A Bader charge is not an oxidation state: in a salt it's usually smaller, and in an alloy it also counts how the atoms share the space.", "Our own script averages the atoms' charges, and gives any maximum of the density on a bond between two like atoms of a non-metal or metalloid to those atoms."], "caution": "The crystal's structure or ground state is in some doubt; see the notes after the results.", "structure": {"cell": {"a": 8.936, "b": 9.992, "c": 10.432, "alpha": 73.9, "beta": 70.6, "gamma": 64.52}, "sites": [["C", "2i", 0.0051, 0.2328, 0.268], ["C", "2i", 0.0318, 0.0998, 0.2299], ["C", "2i", 0.0672, 0.9844, 0.6891], ["C", "2i", 0.0648, 0.3582, 0.7072], ["C", "2i", 0.1023, 0.3829, 0.8153], ["C", "2i", 0.1223, 0.7209, 0.6157], ["C", "2i", 0.1894, 0.9298, 0.5744], ["C", "2i", 0.1937, 0.314, 0.5885], ["C", "2i", 0.2671, 0.3675, 0.8054], ["C", "2i", 0.297, 0.9125, 0.9476], ["C", "2i", 0.3177, 0.7859, 0.9017], ["C", "2i", 0.3591, 0.2984, 0.5815], ["C", "2i", 0.3994, 0.3236, 0.689], ["C", "2i", 0.4114, 0.9851, 0.8799], ["C", "2i", 0.4536, 0.7353, 0.7913], ["C", "2i", 0.4589, 0.0728, 0.2305], ["H", "2i", 0.0022, 0.4161, 0.9066], ["H", "2i", 0.0471, 0.0892, 0.7152], ["H", "2i", 0.0828, 0.2978, 0.2074], ["H", "2i", 0.1468, 0.6187, 0.5817], ["H", "2i", 0.2694, 0.9914, 0.5091], ["H", "2i", 0.2609, 0.2596, 0.4082], ["H", "2i", 0.2311, 0.7274, 0.9535], ["H", "2i", 0.3581, 0.7355, 0.4016], ["H", "2i", 0.3988, 0.0835, 0.9131], ["H", "2i", 0.3672, 0.0195, 0.285], ["H", "2i", 0.4594, 0.2645, 0.4905], ["H", "2i", 0.4754, 0.6353, 0.7544], ["O", "2i", 0.1563, 0.2869, 0.4866], ["O", "2i", 0.4421, 0.6956, 0.3143], ["N", "2i", 0.1589, 0.9583, 0.0625], ["N", "2i", 0.1645, 0.0563, 0.1121], ["N", "2i", 0.2177, 0.8006, 0.5381], ["N", "2i", 0.4364, 0.1954, 0.2748], ["Br", "2i", 0.1623, 0.6165, 0.2795], ["Br", "2i", 0.3187, 0.402, 0.9529]], "relaxed_in": "r²SCAN+rVV10", "starting_structure": "a measured one from the Crystallography Open Database"}, "values": {"mean_charges_e": {"C": 0.25, "H": 0.18, "O": -1.23, "N": -0.89, "Br": -0.07}, "charges_of_unlike_sites_e": {"C1": -0.02, "C2": 0.35, "C3": 0.0, "C4": -0.09, "C5": 0.04, "C6": 0.57, "C7": 0.54, "C8": 0.64, "C9": -0.1, "C10": 0.36, "C11": -0.01, "C12": -0.03, "C13": 0.65, "C14": 0.0, "C15": 0.54, "C16": 0.55, "H1": 0.09, "H2": 0.12, "H3": 0.1, "H4": 0.11, "H5": 0.07, "H6": 0.63, "H7": 0.1, "H8": 0.63, "H9": 0.12, "H10": 0.07, "H11": 0.07, "H12": 0.08, "N1": -0.44, "N2": -0.48, "N3": -1.33, "N4": -1.32}, "mean_basin_volumes_Å3": {"C": 10.1, "H": 5.4, "O": 16.8, "N": 14.7, "Br": 34.4}}, "ground_state": {"method": "r²SCAN+rVV10", "program": "our DFT code", "energy_above_hull_meV_per_atom": 353, "magnetic_order": "none"}, "notes_on_the_results": {"notes": ["The remaining notes are on the crystal's structure and ground state.", "Its volume ends 5% smaller than in the measured structure from which it began. The calculation leaves out thermal and zero-point expansion.", "In our tests on crystals of molecules, so narrow a gap in r²SCAN+rVV10 was typically 25 to 40% narrower than HSE06's, which may itself be too narrow."]}, "run_times": {"this_property": ["Our DFT code, r²SCAN+rVV10 single point with Bader charges (72 atoms, 60 k-points): 94 s on 16 vCPUs (Intel Xeon)."]}}